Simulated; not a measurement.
{"formula": "CuAlS2", "space_group": "I-42d", "property": "relaxed structure and ground state", "method": {"name": "SCAN", "program": "VASP 6.6.1", "in_general": "The crystal is relaxed with density functional theory in VASP, a plane-wave PAW code, using SCAN, a meta-GGA functional, with spin. DFT starts from a learned potential's guess (PET-MAD or PET-OMat) where that lies near the starting structure, and from the starting structure too where the guess goes far. A few collinear magnetic orders are tried wherever a moment survives, and the relaxation keeps the starting symmetry unless such an order lowers it. All this is at 0 K, for perfectly ordered crystals, without zero-point energy, spin–orbit coupling, a Hubbard U or long-range dispersion forces. VASP gives the energies, forces and stresses, and our own optimiser moves the atoms and the cell, with the stress corrected for the finite cutoff."}, "values": {"volume_Å3_per_atom": 18.23, "density_g_per_cm3": 3.52, "formation_energy_eV_per_atom": -0.978, "band_gap_eV": 2.29, "least_direct_gap_eV": 2.29, "magnetic_order": "none"}, "structure": {"cell": {"a": 5.279, "c": 10.47}, "sites": [["Cu", "4a", 0, 0, 0], ["Al", "4b", 0, 0, 0.5], ["S", "8d", 0.2564, 0.25, 0.125]], "relaxed_in": "SCAN", "starting_structure": "a measured one from the Crystallography Open Database", "before_relaxation": {"space_group": "I-42d", "cell": {"a": 5.334, "c": 10.444}, "sites": [["Cu", "4a", 0, 0, 0], ["Al", "4b", 0, 0, 0.5], ["S", "8d", 0.268, 0.25, 0.125]]}}, "measured": ["Measured at an unlisted temperature: a = 5.334 Å and c = 10.444 Å (Brandt et al., Solid State Communications, 1973; COD 9009930). The relaxed volume is 1.8% smaller. In the measured cell, the relaxed fractional coordinates put every atom within 0.07 Å of its measured place."], "notes_on_the_results": {"notes": ["Relaxed CuAlS₂: space group I-42d, 8 atoms in the primitive cell, 18.23 Å³ per atom, 3.52 g/cm³", "Neighbours: Cu has 4 S at 2.30 Å [CuS₄ tetrahedron]. Al has 4 S at 2.26 Å [AlS₄ tetrahedron]. S has 2 Al at 2.26 Å and 2 Cu at 2.30 Å. The shortest Cu–Cu distance is 3.72 Å, Cu–Al 3.72 Å and Al–Al 3.72 Å.", "Formation energy: −0.978 eV per atom, from fcc Cu (space group Fm-3m), fcc Al (space group Fm-3m) and orthorhombic S₈ (space group Fddd).", "Magnetism: no moments survive from a start with parallel spins.", "Band gap (SCAN): 2.29 eV, direct, at Γ."]}, "run_times": {"this_calculation": ["VASP, SCAN single point, 2 runs (8 atoms): 1.7 min (32 k-points, spin-polarised, light settings) and 2.5 min (147 k-points) on 4 vCPUs (Intel Xeon).", "The learned potential PET-OMat, finite-difference Hessian to precondition DFT's relaxation (8 atoms): 9 s on 4 vCPUs (AMD EPYC).", "VASP, SCAN relaxation (8 atoms, 32 k-points, 3 steps): 3.5 min on 16 vCPUs (AMD EPYC).", "VASP, SCAN single point with band energies (8 atoms, 75 k-points, bands at 72 k-points): 5.0 min on 4 vCPUs (Intel Xeon).", "Together these used 94 vCPU-minutes."]}}